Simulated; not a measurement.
{"formula": "Sr8Sn2Ge", "space_group": "C2/m", "property": "orbital make-up of the electronic states", "method": {"name": "r²SCAN, with Löwdin's projections of the states", "program": "our DFT code", "known_error": "In our tests on 61 crystals, our DFT code and VASP agreed within 0.05 eV on a centre and 1 point on a share nine times in ten, but another choice of orbitals often changes a share by 10 to 60% of itself, and typically moves a centre by 0.1 eV, or by 0.3 for an early metal's d and 0.7 for a metal's p."}, "notes": ["Our DFT code projects the states on free atoms' orbitals, made orthogonal by Löwdin's method, and our own script averages over energy, so counts and shares are approximate.", "A shell's centre is the mean energy of the middle 80% of its filled states, over all its element's atoms, and its marks are the means around their 10% and 90% points. Its count includes its share of the bonds, so a formally empty shell has one too.", "Energies are from the Fermi level, and states are counted down to −17 eV. A shell may have gaps between its marks, so its centre is a mean and needn't be a level. Weight in a distant band can pull a mark far out, and the centre too.", "Densities of states are of both spins, and are converged to about 5%, except beside narrow peaks and in dips. Those at the Fermi level are averaged over about 0.1 eV, so beside a steep edge they take in its tail.", "The rest of the states lies in shells that aren't named, such as most elements' outer s, or in no orbital, as between the atoms. Most metals' empty p shells aren't projected on, so their neighbours' counts and shares take in part of that weight.", "The empty d shell of Sr is projected on for the shares, and not for the counts.", "The d shell of Sr is wide enough to take in part of the neighbours' states, so its weight at the Fermi level can be too high.", "These states are calculated without spin–orbit coupling, which would split Sn 5p."], "caution": "The crystal's structure or ground state is in some doubt; see the notes after the results.", "structure": {"cell": {"a": 21.747, "b": 5.48, "c": 7.578, "beta": 105.49}, "sites": [["Sr", "4i", 0.0907, 0, 0.4341], ["Sr", "4i", 0.1567, 0, 0.9789], ["Sr", "4i", 0.2777, 0, 0.6802], ["Sr", "4i", 0.4685, 0, 0.1962], ["Sn", "4i", 0.3202, 0, 0.2743], ["Ge", "2a", 0, 0, 0]], "relaxed_in": "r²SCAN", "starting_structure": "a calculated one from the Alexandria database"}, "values": {"filled_shells": {"Sn 5s": {"electrons_per_atom": 1.7, "centre_eV": -7.03, "lower_mark_eV": -7.2, "upper_mark_eV": -5.7}, "Sn 5p": {"electrons_per_atom": 4.4, "centre_eV": -1.61, "lower_mark_eV": -2.6, "upper_mark_eV": -0.9}, "Ge 4s": {"electrons_per_atom": 1.8, "centre_eV": -7.84, "lower_mark_eV": -8.0, "upper_mark_eV": -6.5}, "Ge 4p": {"electrons_per_atom": 4.3, "centre_eV": -1.53, "lower_mark_eV": -2.5, "upper_mark_eV": -0.9}}, "states_at_the_fermi_level_per_eV_per_atom": 0.35, "mean_states_per_eV_per_atom_in_ranges_from_the_fermi_level": {"−1.5 to 0 eV": 0.7, "−0.3 to 0 eV": 0.45, "0 to 0.3 eV": 0.44, "0 to 1.5 eV": 0.84}, "shares_at_the_fermi_level_percent": {"Sr 4d": 67, "Sn 5p": 9, "Ge 4p": 7, "Sn 5s": 1, "the rest": 17}, "states_at_the_fermi_level_per_eV_per_atom_of_its_element": {"Sr 4d": 0.33, "Sn 5s": 0.018, "Sn 5p": 0.17, "Ge 4s": 0.009, "Ge 4p": 0.26}}, "ground_state": {"method": "r²SCAN", "program": "our DFT code", "energy_above_hull_meV_per_atom": 95, "magnetic_order": "ferromagnetic", "kind_of_order_is_decided_in_this_method": false}, "notes_on_the_results": {"notes": ["Within 1.5 eV of the Fermi level the density of states, per eV and atom and averaged over about 0.1 eV, is highest (1.71) at −1.25 eV. It stays above half of that from −1.58 to −1.07 eV, which reaches beyond those 1.5 eV. Within 1.5 eV of the Fermi level it is lowest (0.23) at −0.90 eV.", "The remaining notes are on the crystal's structure and ground state.", "DFT often gives a metal weak moments that the real one lacks, so this one's may not be real."]}, "run_times": {"this_property": ["Our DFT code, r²SCAN single point with density of states, 6 runs (11 atoms, 1,521-point k-mesh for the density of states, spin-polarised): from 8.7 min to 17 min (both of those: 800 k-points) on 16 vCPUs, summing to 80 min.", "Of these, the runs added for the analysis of the shells (methods run: r²SCAN) used 11 vCPU-hours.", "Of these, the runs added for the analysis of the Fermi level (methods run: r²SCAN) used 10 vCPU-hours.", "A calculation may also rest on runs that weren't added for it."]}}